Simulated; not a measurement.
{"formula": "Ti2Mn2RhIrAl2", "space_group": "P-4m2", "property": "altermagnetism and spin splitting", "method": {"name": "r²SCAN", "program": "dft", "known_error": "Its classing of a given order agreed with a second analysis for all 137 antiferromagnets in our tests, so it is as sure as the calculated order and structure."}, "notes": ["The values leave out spin–orbit coupling.", "The remaining notes are on the crystal's structure and ground state.", "r²SCAN can give a metal moments that are too large, or that the real one lacks, and can choose the wrong order."], "structure": {"cell": {"a": 4.23, "c": 6.183}, "sites": [["Ti", "2g", 0, 0.5, 0.2652], ["Mn", "1a", 0, 0, 0], ["Mn", "1c", 0.5, 0.5, 0.5], ["Rh", "1b", 0.5, 0.5, 0], ["Ir", "1d", 0, 0, 0.5], ["Al", "2g", 0, 0.5, 0.7404]], "relaxed_in": "r²SCAN", "starting_structure": "a calculated one from the Open Quantum Materials Database"}, "values": {"is_altermagnet": false, "largest_spin_moment_within_a_sphere_μB": 3.49}, "ground_state": {"method": "r²SCAN", "program": "dft", "energy_above_hull_meV_per_atom": 25, "magnetic_order": "antiferromagnetic"}, "notes_on_the_results": {"notes": ["In the calculated order, spins are opposed in half of the Mn1–Mn1 pairs at 4.23 Å and in all at 5.98 Å. An element's sites are numbered as they come in the structure. The real crystal's pattern can be another.", "It isn't an altermagnet, since a translation takes one spin's atoms to the other's, which makes the two spins' bands the same at every k-point. None of the orders that were searched is one."]}}